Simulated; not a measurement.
{"formula": "VSbO4", "space_group": "I4_1md", "property": "band gap and magnetic moments under pressure", "method": {"name": "r²SCAN, from cells of slightly less and more volume with the shape and atoms relaxed, at 0 K", "program": "dft", "known_error": "In our tests of r²SCAN on nine mostly stiff crystals without moments, the gap's dE/d ln V was on average 1.0 eV from the measured one and its dE/dP 7 meV per GPa, though a soft crystal's error per GPa can be many times that, and those tests say nothing of a magnet's slopes."}, "notes": ["The slopes leave out spin–orbit coupling, which can change them.", "The remaining notes are on the crystal's structure and ground state.", "r²SCAN can choose the wrong magnetic order, or give one to a crystal that really has none."], "caution": "Some of these results are doubtful; see the notes after them.", "values": {"gap_slope_with_pressure_meV_per_GPa": 13.9, "gap_slope_with_log_volume_eV": -3.0, "least_direct_gap_slope_with_log_volume_eV": 0.81, "log_moment_slope_with_log_volume": 0.14, "hydrostatic_bulk_modulus_GPa": 217}, "structure": {"cell": {"a": 6.517, "c": 6.215}, "sites": [["V", "4a", 0, 0, 0], ["Sb", "4a", 0, 0, 0.4862], ["O", "8b", 0, 0.1923, 0.7371], ["O", "8b", 0, 0.1983, 0.2463]], "relaxed_in": "r²SCAN", "starting_structure": "a calculated one from the Materials Project"}, "ground_state": {"method": "r²SCAN", "program": "dft", "energy_above_hull_meV_per_atom": 0, "band_gap_eV": 0.12, "band_gap_with_spin_orbit_eV": 0.13, "magnetic_order": "ferromagnetic"}, "notes_on_the_results": {"notes": ["With 1% less and more volume (steps of 0.01 in ln V), and the shape and atoms relaxed, in the same magnetic order, the pressure changes by +2.22 and −2.11 GPa, which is a bulk modulus of 217 GPa. Each 1% of volume changes a by 0.38% and c by 0.24%.", "The r²SCAN gap changes by +31 meV when squeezed and by −29 meV when stretched, so dE/d ln V is −3.00 eV and dE/dP is 13.9 meV per GPa.", "The least direct gap changes by −8 meV when squeezed and by +8 meV when stretched, so its dE/d ln V is 0.81 eV and its dE/dP is −3.7 meV per GPa.", "The integral of the spin density's size, which is 0.36 μB per atom, changes by −0.14% when squeezed and by +0.14% when stretched, so d ln m/d ln V is 0.14. The net moment doesn't change.", "A slope of under 1 eV in the volume is within the method's error, so even its sign is unsure.", "The remaining notes are on the crystal's structure and ground state.", "The gap depends on the magnetic order: on the k-points of the final runs in r²SCAN, an order with opposed spins at +2.3 meV per V has a gap about 0.3 eV wider than the given order's.", "Without a U, the gap in r²SCAN of a compound with moments on an open d shell can be several times too narrow."]}, "run_times": {"this_property": ["r²SCAN relaxation in a fixed cell, 5 runs (12 atoms, 256 k-points, spin-polarised): from 9 s (1 step) to 23 s (5 steps) on 16 vCPUs (AMD EPYC), summing to 73 s.", "r²SCAN single point with band energies, 3 runs (12 atoms, 256 k-points, spin-polarised): from 12 s (bands at 84 k-points) to 16 s (bands at 94 k-points) on 16 vCPUs (AMD EPYC), summing to 43 s.", "Together these used 31 vCPU-minutes."]}}